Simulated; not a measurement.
{"formula": "Ba2Y(CO3)2F3", "space_group": "Pbcn", "property": "point defect", "of": {"defect": "S on F's site", "site": ["F", "8d", 0.0941, 0.1504, 0.578]}, "method": {"name": "HSE06 supercell at one k-point, with the atoms held where r²SCAN left them after a search in PBEsol, and corrected for its size", "program": "VASP 6.6.1, with our DFT code for the band gap and the permittivities, and pydefect 0.10.1 for the correction", "known_error": "Only two deep acceptors' levels were checked, which were 0.06 and 0.13 eV deeper than measured."}, "notes": ["The remaining notes are on the crystal's structure and ground state.", "The gap in r²SCAN is typically 20 to 30% too narrow, by our tests."], "caution": "Some of these results are doubtful; see the notes after them.", "values": {"host_band_gap_eV": 7.36, "stable_charges": [3, 1, 0, -1], "further_charges_may_be_stable": true, "transition_levels": [{"charges": "+3/+1", "above_valence_band_eV": 1.01, "below_conduction_band_eV": 6.35}, {"charges": "+1/0", "above_valence_band_eV": 2.59, "below_conduction_band_eV": 4.77}, {"charges": "0/-1", "above_valence_band_eV": 2.67, "below_conduction_band_eV": 4.69}]}, "structure": {"cell": {"a": 9.467, "b": 6.96, "c": 11.805}, "sites": [["Ba", "8d", 0.1203, 0.2382, 0.0711], ["Y", "4c", 0, 0.7726, 0.25], ["C", "8d", 0.1943, 0.4795, 0.3204], ["O", "8d", 0.0894, 0.4797, 0.8862], ["O", "8d", 0.1876, 0.4562, 0.7176], ["O", "8d", 0.202, 0.1197, 0.8552], ["F", "4c", 0, 0.1003, 0.25], ["F", "8d", 0.0941, 0.1504, 0.578]], "relaxed_in": "r²SCAN", "starting_structure": "a measured one from the Crystallography Open Database"}, "ground_state": {"method": "r²SCAN", "program": "our DFT code", "energy_above_hull_meV_per_atom": 0, "magnetic_order": "none"}, "notes_on_the_results": {"notes": ["Charges from +3 to −1 were calculated, in a supercell of 112 atoms whose images lie 11.7 Å apart. There, at one mean-value k-point, away from Γ, VASP relaxed 17 defect structures with PBEsol, and then, with r²SCAN, the best at each charge that the defect held. A relaxation stops, often at its first step in the second functional, once it is predicted to gain under 4 meV more in the first or 8 meV in the second, and that gain is counted. One that runs out of steps may have up to 50 meV left. The size correction (after Kumagai and Oba) uses a static permittivity of 7.8 to 9.8 by axis. Of two sites it is on the one that is lowest at a charge of −1, by 0.65 eV in PBEsol. Its other charges were started only there, and on another site its levels may differ.", "VASP then ran HSE06 on five of the defect's structures and on the perfect cell, with the atoms held. Those are the states that were stable in r²SCAN or might become so, and the hybrid hasn't tested any other charge. The valence-band top is the perfect cell's highest level, moved by r²SCAN's step from its k-point to the true top, and the gap of 7.4 eV is HSE06's by our DFT code.", "As the Fermi level rises through the gap, the defect's charge goes from +3 to +1, then 0, then −1. (+3/+1) lies 1.01 eV above the valence-band top and 6.35 eV below the conduction-band bottom. It takes more than one electron at once (negative U), and there the charge +2 lies 0.21 eV higher. (+1/0) lies 2.59 eV above the valence-band top and 4.77 eV below the conduction-band bottom. (0/−1) lies 2.67 eV above the valence-band top and 4.69 eV below the conduction-band bottom.", "Counting from the valence-band top, the study from r²SCAN's energies, in the same gap, has (+3/+1) at 0.96 eV; (+1/0) at 2.42 eV; (0/−1) at 2.73 eV.", "At a charge of −1, it has 1 Y at 2.62 Å, 3 Ba at 2.86 to 2.90 Å and 2 O at 3.07 to 3.11 Å, where F had 1 Y at 2.28 Å, 3 Ba at 2.72 to 2.81 Å and 2 O at 2.83 to 2.91 Å, and lies 0.4 Å off the site. At a charge of 0, with one unpaired electron and 79% of the atoms' spin on one S, it has 1 Y at 2.75 Å, 3 Ba at 2.93 to 3.00 Å, 7 O at 3.02 to 3.32 Å and 1 F at 3.17 Å, where F had 1 Y at 2.28 Å, 3 Ba at 2.72 to 2.81 Å, 1 F at 2.82 Å and 5 O at 2.83 to 3.39 Å, and lies 0.5 Å off the site. At a charge of +1, it has 1 O at 1.75 Å and 1 Ba at 2.99 Å, where F had 1 Y at 2.28 Å and 3 Ba at 2.72 to 2.81 Å (of which 2 Ba are now 3.04 to 3.17 Å away and 1 Y is now 2.91 Å away), and lies 0.7 Å off the site, and one O atom has moved 1.1 Å towards the defect's site. At a charge of +3, it has 2 O at 1.63 Å, where F had 1 Y at 2.28 Å and 3 Ba at 2.72 to 2.81 Å (of which 3 Ba are now 3.11 to 3.85 Å away and 1 Y is now 2.68 Å away), and lies 1.2 Å off the site, and one O atom has moved 0.9 Å towards the defect's site.", "At a charge of +3, HSE06 leaves a force of 0.7 eV/Å, net of any in the perfect cell, on an atom, so that state might gain up to some tenths of an eV by relaxing.", "No charge more positive than +3 was calculated, though it may reach one, so a level may be missing. Only the nearest neighbours are listed, so longer bonds may be left out.", "The charge 0 is stable by only 0.04 eV, which is within this method's error, so it may not be stable at all. In the study in r²SCAN, the last hole at a charge of +3 is bound hardly more deeply, if at all, than one that traps itself in the perfect crystal, which gains 1.07 eV with its self-interaction avoided. So it may belong or pass to the host, and that charge may not be stable. HSE06 often makes so wide a gap too narrow, by a few tenths of an eV or, in the widest, by over 2 eV, so levels may lie further from one edge or both than is given, and one just inside the true gap may be missed."]}, "run_times": {"this_property": ["Our DFT code, r²SCAN single point (56 atoms, 12 k-points): 17 s on 4 vCPUs (AMD EPYC 9R45).", "Our DFT code, HSE06 single point with band energies (56 atoms, 8 k-points, bands at 5 k-points): 6.5 min on 32 vCPUs (AMD EPYC).", "Our DFT code, r²SCAN single point with band energies (56 atoms, 45 k-points, bands at 4 k-points): 25 s on 16 vCPUs (AMD EPYC).", "Our DFT code, r²SCAN DFPT Γ-point phonons, permittivity and Born charges with their ground state (56 atoms, 12 k-points, further k-points of its own for the field's response): 4.3 min on 16 vCPUs (AMD EPYC).", "pydefect, finite-size charge corrections, 24 runs: 2 to 4 s each on 4 vCPUs (AMD EPYC), summing to 61 s.", "Its runs, timed or not, include those on the perfect crystal, and the semilocal search for the defect's structures."]}}